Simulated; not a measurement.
{"formula": "Ti5Te", "space_group": "P-62m", "property": "a calculation that gave no result", "of": {"calculation": "the spins' linear response", "settings": {"transition": "Curie", "functional": "r2SCAN"}}, "method": {"name": "the spins' linear response, for the crystal as relaxed in r²SCAN", "program": "dft"}, "caution": "The crystal's structure or ground state is in some doubt; see the notes after the results.", "structure": {"cell": {"a": 5.057, "c": 4.768}, "sites": [["Ti", "2c", "1/3", "2/3", 0], ["Ti", "3g", 0.3212, 0, 0.5], ["Te", "1a", 0, 0, 0]], "relaxed_in": "r²SCAN", "starting_structure": "a calculated one from the Open Quantum Materials Database"}, "ground_state": {"method": "r²SCAN", "program": "dft", "energy_above_hull_meV_per_atom": 151, "magnetic_order": "ferrimagnetic", "kind_of_order_is_decided_in_this_method": false}, "notes_on_the_results": {"notes": ["The calculation in r²SCAN gave no ordering temperature. The response couldn't be completed, as happens where a moment dies on the finer mesh or the state is unstable, so there are no values.", "The remaining notes are on the crystal's structure and ground state.", "The magnetic order is undecided, since the lowest states are too close to rank with confidence. DFT often gives a metal weak moments that the real one lacks, so this one's may not be real."]}, "run_times": {"this_calculation": ["r²SCAN single point (6 atoms, 162 k-points, spin-polarised, light settings): 8 s on 4 vCPUs (AMD EPYC).", "r²SCAN single point with exchange couplings, stopped by an error (6 atoms, 1,100 k-points, spin-polarised): 43 s on 16 vCPUs (AMD EPYC).", "Together these used 12 vCPU-minutes."]}}